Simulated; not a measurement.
{"formula": "La5Ti4O15", "space_group": "P2_1/c", "property": "band gap", "method": {"name": "HSE06, without phonons or spin–orbit coupling", "program": "dft", "known_error": "In our tests on seven magnetic oxides of Ti or V, HSE06's gap was 0.9 to 2.2 eV wider than the measured one."}, "notes": ["Those differ slightly, which adds to the error of any difference between the runs, and can by itself fail a check.", "HSE06 can hold up moments and open a false gap in a compound that is really a metal, as many with one d electron or a mixed valence are.", "Coordinates of k are in the reciprocal axes of the conventional cell.", "The remaining notes are on the crystal's structure and ground state.", "A real form can lie above another if it is made at high pressure or temperature. DFT can also misrank two forms, as r²SCAN puts rutile above anatase, and hcp Co above bcc.", "r²SCAN+U can choose the wrong magnetic order, or give one to a crystal that really has none.", "A U can give moments to a compound with one d electron that really has none, as it does the metal SrVO₃, and VO₂, whose ions really pair."], "values": {"band_gap_eV": 0.53, "gap_type": "direct", "valence_top_at": "zone-boundary point k = (0, 0.5, 0.5)", "conduction_bottom_at": "zone-boundary point k = (0, 0.5, 0.5)", "least_direct_gap_eV": 0.53, "sizes_of_the_largest_moments_within_atomic_spheres_μB": {"Ti": 0.32}}, "structure": {"cell": {"a": 9.61, "b": 5.522, "c": 22.304, "beta": 90.04}, "sites": [["La", "4e", 0.071, 0.2466, 0.2897], ["La", "4e", 0.0865, 0.2469, 0.6089], ["La", "4e", 0.2501, 0.7402, 0.4975], ["La", "4e", 0.4045, 0.2453, 0.7172], ["La", "4e", 0.4182, 0.2458, 0.3918], ["Ti", "4e", 0.0825, 0.249, 0.4485], ["Ti", "4e", 0.2504, 0.7457, 0.342], ["Ti", "4e", 0.2532, 0.7461, 0.6581], ["Ti", "4e", 0.4177, 0.2484, 0.051], ["O", "2a", 0, 0, 0], ["O", "2b", 0.5, 0, 0], ["O", "2c", 0, 0, 0.5], ["O", "2d", 0.5, 0, 0.5], ["O", "4e", 0.0774, 0.7073, 0.8025], ["O", "4e", 0.0855, 0.7188, 0.1024], ["O", "4e", 0.1429, 0.5432, 0.4032], ["O", "4e", 0.1571, 0.0066, 0.197], ["O", "4e", 0.1785, 0.0094, 0.6994], ["O", "4e", 0.1828, 0.032, 0.3958], ["O", "4e", 0.2508, 0.2492, 0.4994], ["O", "4e", 0.3005, 0.0503, 0.8063], ["O", "4e", 0.3171, 0.5173, 0.5933], ["O", "4e", 0.3522, 0.0102, 0.6069], ["O", "4e", 0.369, 0.5329, 0.805], ["O", "4e", 0.4036, 0.7052, 0.4035], ["O", "4e", 0.4259, 0.6922, 0.696]], "relaxed_in": "r²SCAN+U (U = 1.4 eV on Ti)", "starting_structure": "a measured one from the Crystallography Open Database"}, "ground_state": {"method": "r²SCAN+U", "program": "dft", "energy_above_hull_meV_per_atom": 43, "band_gap_eV": 0.24, "magnetic_order": "ferromagnetic", "kind_of_order_is_decided_in_this_method": false}, "notes_on_the_results": {"notes": ["Both edges belong to the majority spin.", "The remaining notes are on the crystal's structure and ground state.", "The crystal's relaxation began in space group P-3c1 with 48 atoms in the primitive cell, and didn't keep that symmetry.", "Another structure of this formula, one built by analogy with a form of BaLa₄Ti₄O₁₅, in space group P2_1/c too but with its atoms arranged differently, lies 37 meV per atom below the crystal."]}, "run_times": {"this_property": ["HSE06 single point with band energies (96 atoms, 6 k-points, bands at 3 k-points, spin-polarised): 5.0 min on 32 vCPUs (AMD EPYC).", "PBEsol+U single point, 2 runs (96 atoms, 4 k-points, spin-polarised): 46 to 65 s each on 16 vCPUs.", "PBEsol+U search for the lowest filling of the orbitals (96 atoms, 4 k-points, spin-polarised, light settings): 21 min on 16 vCPUs (AMD EPYC).", "HSE06 single point with band energies (96 atoms, 6 k-points, bands at 3 k-points, spin-polarised): 4.7 h on 32 vCPUs (AMD EPYC).", "Together these used 158 vCPU-hours."]}}